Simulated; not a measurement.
{"formula": "As2S3", "space_group": "P2_1/c", "property": "sound speeds, the Debye temperature, and rough estimates of the thermal conductivity", "method": {"name": "Christoffel's equation for sound, starting from the crystal as relaxed in PBEsol", "program": "dft", "run_in": "PBEsol", "by_quantity": ["Debye temperature, longitudinal speed of sound, transverse speed of sound: PBEsol, from the elastic constants"], "in_general": "The elastic constants, from strained cells in the ground state's own method, give the speeds and the Debye temperature. Cahill's model gives the conductivity of a glass, and Slack's formula a rough one for the crystal, with no scattering calculated and the anharmonicity guessed from Poisson's ratio. In our test on 51 measured crystals, with r²SCAN's elastic constants, Slack's was typically off by a factor of 2.6, either way. The ground state's own program gives the stresses. Our own scripts fit the elastic constants to them, and apply the published formulas.", "caveats": ["PBEsol has no long-range dispersion forces, so any speed that rests on contacts between neutral layers, chains or molecules is unsure."]}, "notes": ["PBEsol has no long-range dispersion forces, so any speed that rests on contacts between neutral layers, chains or molecules is unsure."], "values": {"longitudinal_sound_speed_of_a_polycrystal_in_km/s": 3.19, "shear_sound_speed_of_a_polycrystal_in_km/s": 1.95, "Debye_mean_of_the_sound_speeds_in_km/s": 1.94, "highest_sound_speed_in_any_direction_in_km/s": 5.38, "lowest_sound_speed_in_any_direction_in_km/s": 1.09, "acoustic_impedance_of_a_polycrystal_in_MRayl": 11.8, "Debye_temperature_from_the_elastic_constants_in_K": 206, "least_lattice_thermal_conductivity_at_300_K_by_Cahill's_model_in_W/(m_K)": 0.48, "lattice_thermal_conductivity_at_300_K_by_Slack's_formula_in_W/(m_K)": 1.1}, "structure": {"cell": {"a": 4.052, "b": 9.502, "c": 12.159, "beta": 108.98}, "sites": [["As", "4e", 0.1076, 0.3087, 0.2378], ["As", "4e", 0.3819, 0.176, 0.0136], ["S", "4e", 0.0764, 0.7057, 0.1195], ["S", "4e", 0.1547, 0.097, 0.1547], ["S", "4e", 0.3999, 0.6191, 0.8991]], "relaxed_in": "PBEsol", "starting_structure": "a measured one from the Crystallography Open Database"}, "notes_on_the_results": {"notes": ["Sound, from the elastic constants by the DFT code's PBEsol: in a polycrystal 3.19 km/s lengthwise and 1.95 in shear, from a bulk modulus of 18.9 GPa, a shear modulus of 14.0 GPa and a density of 3.69 g/cm³. Its acoustic impedance is 11.8 MRayl.", "The three waves' speeds in km/s are 2.92, 2.62 and 1.14 along a; 2.58, 1.80 and 1.09 along b; 5.28, 2.73 and 1.62 along c. Over all directions they range from 1.09 to 5.38.", "Debye temperature: 206 K, from a mean speed of 1.94 km/s, which is over the single crystal's directions and weights the slowest waves most.", "Cahill's model gives 0.48 W/(m K) at 300 K for the conductivity that its lattice would have as a glass, which is roughly the least that it could have.", "Slack's formula gives 1.1 W/(m K) at 300 K, for 20 atoms in the primitive cell and a Grüneisen parameter of 1.30, which is only guessed from Poisson's ratio, 0.20. No scattering of phonons was calculated."]}, "run_times": {"this_calculation": ["PBEsol relaxation in a fixed cell for the elastic constants, 9 runs (20 atoms, 48 k-points): from 17 s (3 steps) to 51 s (6 steps) on 16 vCPUs, summing to 5.0 min."]}}